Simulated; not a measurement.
{"formula": "Ca3Zn2Sb4", "space_group": "C2/m", "property": "relaxed structure and formation energy", "method": {"name": "r²SCAN+rVV10", "program": "dft"}, "notes": ["A learned potential took the relaxation's first steps, and DFT finished it. No distortion of lower symmetry was looked for, except any that an order of spins or orbitals brings, so the crystal may be unstable against one.", "The values with spin–orbit coupling rest on a further run, with no atom moved. All the others leave it out.", "The hull is built from a list of measured and predicted phases of these elements, in the same method. Most of those were relaxed by a learned potential and then loosely by DFT, which in a few left the potential's cell as it was.", "The states at the Fermi level are averaged over about 0.1 eV.", "A label such as Ca1 counts that element's sites, in the structure's order.", "The formation energy is relative to fcc Ca, hcp Zn and rhombohedral Sb."], "values": {"formation_energy_eV_per_atom": -0.7, "energy_above_hull_meV_per_atom": 117, "cohesive_energy_eV_per_atom": 3.05, "band_gap_eV": 0.0, "states_at_fermi_level_per_eV_per_atom": 0.39, "unenhanced_sommerfeld_coefficient_mJ_per_K2_per_mol_of_atoms": 0.92, "density_g_per_cm3": 5.11, "volume_Å3_per_atom": 26.64, "magnetic_order": "none", "formation_energy_with_spin_orbit_eV_per_atom": -0.702, "band_gap_with_spin_orbit_eV": 0.0, "states_at_fermi_level_with_spin_orbit_per_eV_per_atom": 0.41, "dimensions_of_bonding": 3, "is_polar": false, "nearest_neighbours_Å": {"Zn–Sb": 2.68, "Ca–Sb": 3.15}, "neighbours": {"Ca1": "6 Sb (4 at 3.18 and 2 at 3.32 Å)", "Ca2": "7 Sb at 3.15 to 3.43 Å, 2 Zn at 3.48 Å and 1 Ca at 3.65 Å", "Zn": "4 Sb (3 at 2.68 and 1 at 2.80 Å), 2 Zn at 3.15 Å and 2 Ca at 3.48 Å", "Sb1": "3 Zn (2 at 2.68 and 1 at 2.80 Å) and 5 Ca (2 at 3.31, 1 at 3.32 and 2 at 3.43 Å)", "Sb2": "1 Zn at 2.68 Å and 5 Ca (2 at 3.15, 2 at 3.18 and 1 at 3.30 Å)"}, "shortest_distances_of_other_pairs_Å": {"Sb–Sb": 3.35}, "lowest_mixture_of_other_formulas": [{"formula": "Ca11Zn6Sb12", "space_group": "C2/m", "share_of_atoms": 0.806, "formation_energy_eV_per_atom": -0.919, "structure_is_by_analogy": true}, {"formula": "CaZn2Sb2", "space_group": "P-3m1", "share_of_atoms": 0.139, "formation_energy_eV_per_atom": -0.552, "structure_is_from": "the Materials Project"}, {"formula": "Sb", "share_of_atoms": 0.056}], "energy_above_that_mixture_meV_per_atom": 117}, "structure": {"cell": {"a": 13.622, "b": 4.22, "c": 9.536, "beta": 119}, "sites": [["Ca", "2a", 0, 0, 0], ["Ca", "4i", 0.3747, 0, 0.3032], ["Zn", "4i", 0.3058, 0, 0.6397], ["Sb", "4i", 0.0841, 0, 0.39], ["Sb", "4i", 0.3053, 0, 0.9206]], "relaxed_in": "r²SCAN+rVV10", "before_relaxation": {"source": "a calculated one from the Alexandria database", "space_group": "C2/m", "cell": {"a": 13.637, "b": 4.292, "c": 9.636, "beta": 118.54}, "sites": [["Ca", "2a", 0, 0, 0], ["Ca", "4i", 0.3718, 0, 0.3043], ["Zn", "4i", 0.3066, 0, 0.6407], ["Sb", "4i", 0.082, 0, 0.3912], ["Sb", "4i", 0.3042, 0, 0.9209]]}}, "notes_on_the_results": {"notes": ["Another structure of this formula, one from Alexandria in space group C2/m too but with its atoms arranged differently, lies 95 meV per atom below the crystal. That structure has a formation energy of −0.795 eV per atom and 26.5 Å³ per atom, and is listed with 9 atoms in its primitive cell. On its own mesh of k-points, that structure's gap is zero in r²SCAN+rVV10.", "No lower state came from starting with parallel or opposed spins."], "on_the_method": {"known_error": "On compounds with a large volume per atom in our tests, it missed measured formation enthalpies by 0.06 eV per atom and volumes by 1.7% on average. Its competing phases and elements may have used any of our builds. Put on one zero, their energies agreed within 0.13 meV per atom in nine of ten, but about one magnetic run in fifty ended in another state."}}, "run_times": {"relaxation_and_ground_state": ["The learned potential PET-MAD, first guess at the structure, which DFT may not use (9 atoms): 8 s on 4 vCPUs (AMD EPYC).", "r²SCAN+rVV10 single point, 3 runs (9 atoms): from 20 s (160 k-points, light settings) to 27 s (144 k-points, light settings) on 4 vCPUs (Intel Xeon), summing to 74 s.", "r²SCAN+rVV10 single point, 8 runs: from 9 s (9 atoms, 400 k-points) to 40 s (18 atoms, 72 k-points, spin-polarised, light settings) on 16 vCPUs (Intel Xeon), summing to 2.3 min.", "r²SCAN+rVV10 relaxation (9 atoms, 189 k-points, 6 steps): 20 s on 16 vCPUs (Intel Xeon).", "r²SCAN+rVV10 single point with band energies (9 atoms, 200 k-points, bands at 270 k-points): 37 s on 16 vCPUs (Intel Xeon).", "r²SCAN+rVV10 single point with density of states (9 atoms, 108 k-points, 864-point k-mesh for the density of states): 16 s on 16 vCPUs (Intel Xeon).", "r²SCAN+rVV10+SOC single point with density of states (9 atoms, 108 k-points, 864-point k-mesh for the density of states): 69 s on 16 vCPUs (Intel Xeon).", "Together these used 80 vCPU-minutes."]}}